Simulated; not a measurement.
{"formula": "K2SrPuO4", "space_group": "P2/m", "property": "effective masses", "method": {"name": "r²SCAN without spin–orbit coupling or phonons, as the bare bands' conductivity masses, averaged over each edge's carriers at 300 K", "program": "The DFT code and BoltzTraP2 26.3.1"}, "notes": ["A carrier's mass is the harmonic mean over directions.", "The distance to the next band is the least at one k-point, among the states within 0.1 eV of the edge.", "The moments are held in their order, which a real crystal may have lost at 300 K. Another order, even of nearly the same energy, can halve or double a heavy mass.", "In reality an actinide's 5f bands are much changed by spin–orbit coupling and by correlation, which are left out, so the figures for any edge that is made of them are only a rough guide.", "The remaining notes are on the crystal's structure and ground state.", "A partly filled 5f shell has several states in r²SCAN, and a calculation can end in one that is up to 0.1 eV per atom above the lowest, with another gap and another ranking of the magnetic orders.", "r²SCAN puts the filled 5f levels of plutonium too high and the empty ones too low, so the real gap may be much wider than r²SCAN's, as it was by 1.5 to 2 eV in our tests of three dioxides.", "With spin–orbit coupling a gap in r²SCAN is usually too narrow, so it needn't be nearer the real one than the gap without.", "r²SCAN can choose the wrong magnetic order, or give one to a crystal that really has none."], "caution": "Some of these results are doubtful; see the notes after them.", "structure": {"cell": {"a": 6.255, "b": 3.603, "c": 6.529, "beta": 108.89}, "sites": [["K", "1a", 0, 0, 0], ["K", "1e", 0.5, 0.5, 0], ["Sr", "1f", 0, 0.5, 0.5], ["Pu", "1g", 0.5, 0, 0.5], ["O", "2m", 0.2703, 0, 0.6884], ["O", "2n", 0.2903, 0.5, 0.3072]], "relaxed_in": "r²SCAN", "starting_structure": "a calculated one from the Alexandria database"}, "values": {"electron_mass_mₑ": 4.5, "electron_masses_by_direction_mₑ": {"at 10° from a": 2.4, "along b": 6.0, "at 10° from the normal to the ab plane": 11}, "electron_density_of_states_mass_mₑ": 5.3, "effective_density_of_conduction_states_at_300_K_per_cm3": 3e+20, "distance_to_the_next_conduction_band_of_its_spin_eV": 0.02, "hole_mass_mₑ": 20, "hole_masses_by_direction_mₑ": {"at 10° from [10−1]": 9.4, "along b": 46, "at 8° from [101]": 47}, "hole_density_of_states_mass_mₑ": 12, "effective_density_of_valence_states_at_300_K_per_cm3": 1.1e+21, "distance_to_the_next_valence_band_of_its_spin_eV": 0.13}, "ground_state": {"method": "r²SCAN", "program": "dft", "energy_above_hull_meV_per_atom": 0, "magnetic_order": "antiferromagnetic"}, "notes_on_the_results": {"notes": ["The gap of these bands, 1.39 eV, is well under HSE06's, 3.36, so their edges may be other states than the real ones, or have other shapes.", "The magnetic cell is twice as large as the crystal's primitive cell. That folds the bands, so the next band can be the same one, brought from another wavevector.", "The remaining notes are on the crystal's structure and ground state.", "The ground state's moments on plutonium are the spins alone, without the orbital moments that spin–orbit coupling brings. The real moments on plutonium, and their order, may be quite different, or they may vanish."], "on_the_method": {"known_error": "We have no test on magnets or on bands as narrow as its electrons' and holes', whose masses depend strongly on the functional, and whose real carriers often hop as small polarons."}}, "run_times": {"this_property": ["r²SCAN single point with band energies, 5 runs (16 atoms, 5×5×5 k-mesh, spin-polarised): from 19 s (bands at 58 k-points) to 45 s (bands at 294 k-points) on 16 vCPUs (AMD EPYC), summing to 2.9 min.", "BoltzTraP2, band interpolation and Boltzmann transport (16 atoms, 14 bands, 370 irreducible k-points): 9 s on 4 vCPUs (AMD EPYC).", "Together these used 46 vCPU-minutes."]}}